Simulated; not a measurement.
{"property": "core-level binding energies and their shifts (XPS)", "surface": "bare AlN(10-10)", "species": "AcOH (acetic acid), adsorbed whole. 1 of its O is bonded to 1 Al of the surface; 1 of its C is bonded to 1 N of the surface. It donates 1 hydrogen bond.", "structure_from": "r²SCAN+rVV10 in our DFT code relaxed it, after a search with a learned potential. It's the lowest structure found in which the adsorbate stays whole, but the search also met a lower product of a reaction. In that functional it lies at -2.29 eV from the clean slab and the free adsorbate.", "series": ["Core levels after adsorption of AcOH on the bare nonpolar faces of hexagonal semiconductors, changing the compound", "Core levels after adsorption of AcOH on AlN(10-10), changing how the surface is ended"], "slab": "The slab was cut from the bulk crystal, with 4 bilayers and a bare, relaxed back. The lowest 2 are held. Here its cell has 48 Al, 48 N, 2 C, 2 O and 4 H in all, on 0.93 nm², which makes 1.08 of the added species per nm².", "definition": "A binding energy is the energy that takes one electron out of that atom's core shell, with the other electrons relaxed and the nuclei held, as in the main line of an X-ray photoelectron spectrum (XPS). It counts from the clean face's vacuum level, with the substrate's own lines held where they are on the clean face, as spectra are aligned in practice. A measured spectrum counts from the sample's Fermi level, and so lies several eV lower, so it's the distances between the lines here, the substrate's included, that compare with one. A shift is this line less the other, so that a positive one is a higher binding energy. Its initial-state part is the change in the depth of the shell's Kohn–Sham level without a hole, and its final-state part is the rest, which is negative where the hole is better screened. Satellites, multiplets and vibrations are left out.", "method": "Plane-wave PAW DFT in VASP 6.6.1, in r²SCAN, HSE06 and PBEsol, all on that one structure, with a cutoff of 450 eV, real-space projectors, Gaussian smearing of 0.05 eV, the Γ point, and the Coulomb kernel cut off across the vacuum. The PAW files are Al_GW, N_GW, C, O and H. Each energy is the difference of two self-consistent total energies, with and without the hole (ΔSCF). The hole is spherical and has no spin, and the rest of the core is frozen. The runs have no spin. The electron leaves the slab. Our own classical correction turns the thin slab, with a hole in every cell, into a thick solid with one hole. It treats the hole as a charge in a layered dielectric (after Komsa and Pasquarello, Phys. Rev. Lett. 110, 095505, 2013), whose permittivity is the slab's own answer to a field in r²SCAN. With a hole the bands' fillings are held, with few or no empty bands, so VASP's warnings of too few bands and of their order are expected. The energy is minimised until a step gains under 3 meV, or for at most 16 steps (twice, if those still gain over 30), in PBEsol from the ground state's orbitals, and then in each other functional from the last one's. That aims at the state which grows out of the ground state, though where the hole pulls an empty level down, electrons can drift into it. Charges are Bader's, from critic2, and count the hole's own. They're only a rough guide to a shift, since a hole makes its atom's basin swell, and the border between two atoms of one element moves easily. So a species' gain of Bader electrons overstates what the hole draws from the slab, most of all where its atom is bonded to the surface. A bond here is a distance within about 0.4 Å of the sum of two covalent radii.", "scale": "The calculation gives only differences, so each functional is made to match one measured line of each element, which no shift depends on: O 1s at 539.9 eV in H2O gas (as given by Ozaki et al., 2016); C 1s at 290.84 eV in CH4 gas (as given by Wang and Chong, 2025); Al 2p3/2 at 72.7 eV from the Fermi level in aluminium (as given by Preobrajenski et al., 2021), with HSE06 made to match r²SCAN on AlCl3 gas instead; N 1s at 405.52 eV in NH3 gas (as given by Jana and Herbert, 2023). ", "known_errors": "Our lab check was on OH, water and small molecules on oxides, half of them on TiO₂. r²SCAN missed 14 measured shifts between two lines of one element in one sample by 0.30 eV on average, or 11% of their mean size (HSE06 by 0.31 eV and PBEsol by 0.29 eV), and by 1.1 at most, and had the right sign in 14 of the 14 of 0.2 eV or more. It missed 4 distances between lines of unlike elements by 0.34 eV on average, or 0.16% (HSE06 by 0.26 eV and PBEsol by 0.53 eV), and by 0.5 at most. That met our own marks. It had no case like this one, with such a species on this sort of substrate, so these values' errors may be larger. The scale of Al is set in a metallic crystal, and carries over to other materials less well. On such scales r²SCAN's binding energies of gases were off from measurements by -0.1 to +0.1 eV for Sn, -1.2 to -0.3 eV for Ti, -1.1 to -0.3 eV for Cr, +0.3 to +0.4 eV for Fe and +0.2 to +0.9 eV for Co (at most 0.3%), and no other element was tested. A distance between such a line and another element's has that error too, and shifts between like compounds should be surer. On the molecules by which we chose the PAW files, r²SCAN's shifts differed on average from those of all-electron PySCF, whose whole core relaxes, by 0.03 eV for O (2%; 8 molecules; 0.05 eV in the final-state part alone), 0.05 eV for C (1%; 10 molecules; 0.03 eV in the final-state part alone), 0.15 eV for Al (6%; 6 molecules; 0.09 eV in the final-state part alone) and 0.04 eV for N (1%; 8 molecules; 0.02 eV in the final-state part alone). In tests on a few insulators and semiconductors, a line moved by 0.03 eV on average and 0.16 at most with the holes twice as far apart, at the same coverage (21 holes, in PBEsol); by 0.03 eV on average and 0.10 at most with a thicker slab (9 holes, in PBEsol); by 0.01 eV on average and 0.08 at most with a finer k-mesh (15 holes, in PBEsol); by 0.03 eV on average and 0.13 at most with a cutoff of 600 eV and exact projectors (9 holes, in r²SCAN). Between our thin slabs of one compound, the distance of the substrate's own lines from each other varies by up to about 0.4 eV (0.7 in SrTiO₃). No shift of a surface species from a free molecule was checked against measurements, and such a one also has the error of the face's vacuum level. The lines are for this coverage, and include the field of the species in the other cells. In three PBEsol tests outside metals, a quarter of the coverage moved a line by 0.14 to 0.37 eV, or 14 to 27% of the species' change to the vacuum level. A line also depends on its structure: bonds 0.02 Å shorter moved one molecule's Hf 4f by 0.22 eV.", "substrate": {"about": "Its own lines are of a hole on one atom near the clean slab's middle, which is only 4 Å under its outermost atoms, moved by their initial-state shifts to the mean of that element's atoms there.", "binding_energy_eV": {"Al 2p3/2": {"r²SCAN": 77.53, "HSE06": 77.4, "PBEsol": 77.48}, "N 1s": {"r²SCAN": 401.11, "HSE06": 401.12, "PBEsol": 401.35}}, "electronic_permittivity_in_the_slab's_middle_in_r²SCAN": 4.4, "change_of_the_vacuum_level_from_the_clean_face's_in_r²SCAN_eV": 0.72}, "lines": [{"line": "O 1s", "atom": "O1", "which_is": "O in AcOH, bonded to C, and to Al of the surface", "atoms_like_it_with_itself": 1, "bond_lengths_ang": {"C": [1.41], "surface Al": [1.76]}, "height_over_the_clean_face's_outermost_heavy_atom_ang": 1.7, "binding_energy_eV": {"r²SCAN": 535.26, "HSE06": 535.2, "PBEsol": 535.4}, "shifts": [{"from": "free AcOH's O bonded to C", "eV": {"HSE06": -3.0, "PBEsol": -2.86}, "initial-state_part_in_r²SCAN_eV": -1.02, "final-state_part_in_r²SCAN_eV": -1.91}], "in_r²SCAN": {"bader_charge_without_and_with_the_hole_e": [-1.34, -0.76], "species'_gain_of_bader_electrons_with_the_hole": 0.29, "correction_for_the_hole's_images_already_included_eV": 3.56}}, {"line": "C 1s", "atom": "C2", "which_is": "C in AcOH, bonded to 2 O and C, and to N of the surface", "atoms_like_it_with_itself": 1, "bond_lengths_ang": {"O": [1.41, 1.41], "C": [1.52], "surface N": [1.53]}, "height_over_the_clean_face's_outermost_heavy_atom_ang": 1.5, "binding_energy_eV": {"r²SCAN": 292.64, "HSE06": 292.72, "PBEsol": 292.67}, "shifts": [{"from": "free AcOH's C bonded to 2 O and C", "eV": {"r²SCAN": -2.62, "HSE06": -2.76, "PBEsol": -2.5}, "initial-state_part_in_r²SCAN_eV": -0.34, "final-state_part_in_r²SCAN_eV": -2.28}], "in_r²SCAN": {"bader_charge_without_and_with_the_hole_e": [1.36, 0.22], "species'_gain_of_bader_electrons_with_the_hole": 0.61, "correction_for_the_hole's_images_already_included_eV": 3.56}}, {"line": "O 1s", "atom": "O3", "which_is": "O in AcOH, bonded to H and C", "atoms_like_it_with_itself": 1, "bond_lengths_ang": {"H": [0.99], "C": [1.41]}, "hydrogen_bonds": ["donated to N, 1.86 Å from the H"], "height_over_the_clean_face's_outermost_heavy_atom_ang": 2.0, "binding_energy_eV": {"r²SCAN": 536.3, "HSE06": 536.25, "PBEsol": 536.37}, "shifts": [{"from": "free AcOH's O bonded to H and C", "eV": {"r²SCAN": -3.84, "HSE06": -3.89, "PBEsol": -3.77}, "initial-state_part_in_r²SCAN_eV": -1.9, "final-state_part_in_r²SCAN_eV": -1.94}], "in_r²SCAN": {"bader_charge_without_and_with_the_hole_e": [-1.24, -0.77], "species'_gain_of_bader_electrons_with_the_hole": 0.3, "correction_for_the_hole's_images_already_included_eV": 3.59}}, {"line": "C 1s", "atom": "C4", "which_is": "C in AcOH, bonded to 3 H and C", "atoms_like_it_with_itself": 1, "bond_lengths_ang": {"H": [1.09, 1.09, 1.1], "C": [1.52]}, "height_over_the_clean_face's_outermost_heavy_atom_ang": 2.4, "binding_energy_eV": {"r²SCAN": 288.87, "HSE06": 288.86, "PBEsol": 288.89}, "shifts": [{"from": "free AcOH's C bonded to 3 H and C", "eV": {"r²SCAN": -2.7, "HSE06": -2.75, "PBEsol": -2.67}, "initial-state_part_in_r²SCAN_eV": -1.1, "final-state_part_in_r²SCAN_eV": -1.6}], "in_r²SCAN": {"bader_charge_without_and_with_the_hole_e": [-0.02, -1.13], "species'_gain_of_bader_electrons_with_the_hole": 0.23, "correction_for_the_hole's_images_already_included_eV": 3.74}}, {"line": "Al 2p3/2", "atom": "Al5", "which_is": "surface Al bonded to 3 N, and to O of the species", "atoms_like_it_with_itself": 1, "bond_lengths_ang": {"N": [1.87, 1.88, 1.93], "species O": [1.76]}, "height_over_the_clean_face's_outermost_heavy_atom_ang": 0.0, "binding_energy_eV": {"r²SCAN": 78.07, "HSE06": 77.97, "PBEsol": 77.97}, "shifts": [{"from": "the substrate's own line", "eV": {"r²SCAN": 0.54, "HSE06": 0.56, "PBEsol": 0.49}, "initial-state_part_in_r²SCAN_eV": 0.23, "final-state_part_in_r²SCAN_eV": 0.31}], "in_r²SCAN": {"bader_charge_without_and_with_the_hole_e": [2.42, 2.73], "correction_for_the_hole's_images_already_included_eV": 3.33}}, {"line": "N 1s", "atom": "N6", "which_is": "surface N bonded to 3 Al, and to C of the species", "atoms_like_it_with_itself": 1, "bond_lengths_ang": {"Al": [1.87, 1.88, 1.93], "species C": [1.53]}, "height_over_the_clean_face's_outermost_heavy_atom_ang": 0.0, "binding_energy_eV": {"r²SCAN": 401.54, "HSE06": 401.59, "PBEsol": 401.78}, "shifts": [{"from": "the substrate's own line", "eV": {"r²SCAN": 0.43, "HSE06": 0.47, "PBEsol": 0.43}, "initial-state_part_in_r²SCAN_eV": 0.06, "final-state_part_in_r²SCAN_eV": 0.37}], "in_r²SCAN": {"bader_charge_without_and_with_the_hole_e": [-1.95, -1.53], "correction_for_the_hole's_images_already_included_eV": 3.37}}], "agreement_of_the_functionals": {"shifts_whose_sign_they_agree_on": 6, "shifts_whose_sign_they_disagree_on": 0, "their_mean_span": "0.12 eV, or 5% of the shifts' mean size"}, "clean_face's_top_atoms'_binding_energies_in_r²SCAN_eV": ["N bonded to 3 Al, 0.0 Å deep: 400.17", "Al bonded to 3 N, 0.2 Å deep: 78.31", "Al bonded to 4 N, 0.8 Å deep: 77.14", "N bonded to 4 Al, 0.8 Å deep: 401.69"], "structure": {"about": "In Å, with z along the outward normal. The atoms with lines are numbered, and the rest of the species and the slab's nearest atoms follow.", "cell_ang": [[10.556, 0.0, 0.0], [-4.685, 8.773, 0.0], [0.0, 0.0, 23.0]], "atoms": ["O1 0.00 0.00 0.00", "C2 -0.56 1.28 -0.20", "O3 -1.89 1.37 0.24", "C4 0.17 2.33 0.62", "Al5 0.40 -0.26 -1.70", "N6 -0.48 1.46 -1.72", "H -0.29 3.32 0.48", "H 1.22 2.40 0.35", "H 0.06 2.07 1.67", "H -2.43 0.68 -0.21", "N -3.17 -0.07 -1.75", "Al 0.66 2.69 -2.54", "N -0.65 -1.51 -2.61", "Al -2.13 1.20 -2.57", "N 2.05 -0.05 -2.56", "N 2.29 2.86 -1.77", "Al -2.34 -1.62 -1.94", "N -0.26 4.34 -2.58", "N -3.01 2.88 -2.60", "Al -4.45 5.59 -2.52", "N 0.88 2.16 -4.37", "Al -1.72 7.06 -2.50", "N -1.83 0.71 -4.38", "Al -1.99 4.26 -1.93", "N -2.81 5.80 -1.76", "Al -0.93 -0.96 -4.41", "Al 1.77 0.48 -4.39", "Al 3.10 1.31 -1.94", "Al -4.84 -0.27 -2.50", "Al 0.76 5.73 -1.94", "Al -4.72 2.81 -1.94", "Al -0.75 1.95 -5.27"]}, "run_times": ["the ground state of a slab in VASP, in PBEsol and then r²SCAN and then HSE06, with its answer to a field (104 atoms): 552 s on 16 vCPUs (Intel Xeon).", "a core hole of a slab in VASP, in PBEsol and then r²SCAN and then HSE06, 6 runs (104 atoms): 229 to 443 s each on 16 vCPUs (AMD EPYC, Intel Xeon)."]}